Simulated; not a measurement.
{"material": "amorphous SiO₂/largely crystalline HfO₂ with an oxide layer of 50% Sn and 50% W, at 10.9×10¹⁴ cations/cm²", "family": "thinner and thicker dipole layers between amorphous silica and largely crystalline hafnia", "design": {"dopant": "W", "codopant": "Sn", "share": 50, "cations": 12}, "added_cations_1e14_per_cm2": {"Sn": 5.44, "W": 5.44}, "method": "Learned potentials made this structure. NEP89 quenched the two films, and PET-MAD relaxed them, and then, with every mass set to 25 u, melted the middle of the stack at 5000 K, held it at 3200 K for 4.5 ps, cooled it to 1400 K in 9 ps and then to 100 K, and relaxed it. r²SCAN at 500 eV (PAW, Γ point, dipole correction) then relaxed it for up to 12 steps, towards 0.12 eV/Å. Atoms tagged 0 stayed where the potentials put them, and those tagged 2 moved as one body. The undoped stacks' and crystalline oxides' values were calculated beforehand in the DFT code, with the same PAW files. A threshold shift is the vacuum step of a blank, which is the same stack with a layer of HfO₂, less this stack's. The blank's layer has as many cations as this one. What HSE06 adds to the blank is taken from a blank with eight. No cell was tested for whether bonds still join the silica to the hafnia.", "check_against_measurements": "At this dose the method failed its check. With La, Al and Y, mean shifts from the blank were 0.37 V off, where predicting no shift gives 0.29, though the three came out in the measured order. From the stack with no layer, which wasn't the check's zero, they were 0.20 V off. The measured values were interpolated or scaled from other doses, and the other elements and quantities are unchecked at this one. No measured shift was compared for Sn. No measured shift was compared for W.", "limits": "There is no silicon channel, gate metal or fixed charge, and the layer was put at the interface by hand. The potentials have no explicit long-range electrostatics. PET-MAD's energies favour large dipoles more than r²SCAN's do, so it probably exaggerates differences between layers. The slab's free faces can set its gap. The melt's height is fixed by an assumed volume for each oxide, which the added thickness mostly repeats.", "note": "This is one small glass. Its step scatters from glass to glass by 0.6 to 1.2 V, depending on the layer, so only the mean of many is a prediction. A state's shares are as the DFT code divides it among the atoms, and another division would give other shares.", "zero_of_the_shifts": "The blank only adds HfO₂ to HfO₂, which should shift nothing, yet its vacuum step lies 0.41 ± 0.05 V from that of the stack with no layer, for an unknown cause. So the zero of these shifts is unsure by about that much, and those from the blank were mostly more negative than the measured ones.", "threshold_shift_of_all_cells_V": {"mean": -0.424, "standard_error": 0.084, "cells": 115, "mean_from_the_stack_with_no_layer": -0.031}, "left_out_of_the_mean_because": "the gap was under 0.2 eV", "r2SCAN": {"vacuum_step_hafnia_less_silica_eV": -0.671, "slab_gap_eV": 0.013, "highest_filled_state_shares": {"O": 0.53, "Si": 0.02, "Hf": 0.0, "W": 0.02, "Sn": 0.43}, "lowest_empty_state_shares": {"O": 0.94, "Si": 0.0, "Hf": 0.04, "W": 0.0, "Sn": 0.02}, "threshold_shift_V": -1.458, "largest_force_left_eV_per_angstrom": 0.084, "dopants": {"Sn": {"effective_coordination_number": 4.41, "oxygen_bond_angstrom": 2.019, "share_of_its_oxygens_on_Si": 0.6, "share_of_its_oxygens_on_Hf": 0.28}, "W": {"effective_coordination_number": 4.47, "oxygen_bond_angstrom": 1.842, "share_of_its_oxygens_on_Si": 0.17, "share_of_its_oxygens_on_Hf": 0.66}}, "Si_O_Si_bridges": 38, "oxygens_on_one_Si": 20, "O_O_bonds": 0}, "structure_from_the_learned_potentials": {"cell_angstrom": [10.5, 10.5, 32.0], "elements": "O Si O O O O O O O O O O O Si Si Si O O Si Si O O O O Si Si O Si Si O Si O Si O O O O Si O Si Si O O O Si O O O O O Si O O O O O O O Si O Si O Si O O Si Si Si Si O O O O Hf O O O Hf O O O Hf O O Hf O O Hf Hf O O Hf O O O O Hf O O O O Hf Hf O Hf O Hf Hf O Hf O O O Hf O O Hf O O Hf O O O Hf Hf O Hf O O O O Hf Hf O O Hf O O O O O Hf O O W W O O O W W O O Sn O O O O O Sn Sn O Sn O O Sn Sn O O O O O O O W O O O O O O O O W O O", "tags": "100110001110111100110010000011100110110001111101011010011110000111001100121121222111221122211111122121222221211212221121221121112212211221112221111111111111111111111111111111111111111111", "positions_angstrom": [[6.695, 8.441, 18.396], [8.002, 7.991, 6.163], [7.133, 3.147, 7.534], [8.022, 6.494, 9.579], [1.098, 6.964, 10.412], [8.863, 3.274, 5.626], [6.727, 7.056, 5.777], [1.797, 2.548, 8.613], [8.077, 9.1, 13.739], [6.484, 7.674, 11.925], [8.997, 6.088, 17.654], [3.029, 1.208, 6.699], [0.94, 8.971, 16.318], [7.178, 1.927, 11.538], [7.242, 5.231, 14.774], [0.256, 8.195, 10.976], [7.755, 9.486, 5.502], [6.931, 1.698, 5.278], [3.263, 5.247, 12.656], [4.804, 3.976, 16.316], [6.109, 5.636, 7.91], [7.339, 0.576, 7.638], [10.441, 3.524, 10.363], [2.779, 5.827, 8.515], [5.842, 5.8, 6.322], [6.678, 1.872, 8.405], [9.803, 2.257, 8.082], [6.895, 0.259, 6.079], [4.678, 8.912, 9.604], [3.424, 3.619, 12.757], [8.858, 3.094, 16.281], [10.271, 7.116, 8.294], [10.006, 3.238, 6.764], [10.072, 4.83, 12.577], [4.668, 6.002, 12.952], [5.298, 10.439, 6.081], [5.952, 5.511, 10.671], [6.089, 6.166, 12.212], [10.113, 4.796, 7.21], [2.876, 5.554, 6.915], [8.895, 7.682, 8.953], [7.011, 2.144, 9.922], [5.726, 2.199, 12.25], [0.926, 3.593, 14.826], [9.62, 8.763, 13.656], [7.756, 0.463, 11.792], [8.03, 8.326, 7.748], [3.052, 5.442, 11.021], [1.516, 6.285, 6.33], [0.091, 10.173, 13.609], [9.858, 3.418, 11.892], [4.183, 9.732, 8.247], [5.27, 9.858, 10.752], [0.881, 2.665, 6.114], [4.234, 6.1, 6.192], [9.545, 8.714, 10.013], [1.345, 9.386, 11.329], [3.416, 7.963, 10.039], [2.606, 6.57, 9.962], [3.01, 3.944, 6.722], [10.464, 6.344, 6.871], [6.355, 4.455, 5.507], [4.367, 0.51, 7.285], [2.842, 1.145, 11.155], [0.358, 1.023, 10.275], [6.416, 6.349, 9.339], [2.219, 2.569, 7.033], [7.271, 3.165, 5.922], [0.339, 2.35, 9.33], [5.775, 7.807, 9.146], [9.401, 7.14, 5.864], [5.075, 1.674, 8.187], [6.962, 5.826, 18.942], [9.154, 10.063, 26.295], [8.814, 8.394, 16.908], [3.831, 7.452, 23.093], [5.654, 8.599, 24.901], [10.03, 5.434, 19.198], [2.154, 0.822, 24.715], [2.155, 3.347, 24.903], [7.405, 0.856, 26.67], [5.362, 9.419, 19.877], [4.695, 0.355, 18.408], [5.251, 10.204, 13.727], [7.403, 7.48, 25.191], [3.902, 6.107, 26.662], [1.824, 7.395, 21.078], [5.655, 3.354, 22.354], [2.154, 10.064, 26.296], [3.905, 8.915, 26.722], [9.152, 0.816, 24.712], [2.16, 8.502, 19.37], [5.342, 10.287, 21.954], [0.702, 7.286, 18.384], [9.148, 9.41, 22.249], [5.482, 7.403, 20.641], [1.585, 3.794, 16.842], [3.904, 0.857, 26.666], [2.154, 8.597, 24.904], [3.594, 0.052, 15.86], [5.655, 6.073, 24.71], [2.379, 6.02, 22.521], [3.904, 2.232, 25.195], [9.154, 3.342, 24.906], [5.654, 4.816, 26.291], [7.401, 3.666, 26.721], [3.903, 7.483, 25.193], [8.804, 6.031, 22.534], [7.403, 8.914, 26.718], [4.886, 6.234, 18.936], [4.135, 2.153, 23.102], [0.405, 3.664, 26.721], [3.888, 7.929, 18.619], [5.655, 10.065, 26.295], [9.156, 8.594, 24.903], [0.401, 6.105, 26.671], [7.439, 0.233, 22.076], [5.994, 3.052, 20.458], [9.158, 6.066, 24.71], [2.512, 3.517, 20.064], [2.148, 6.071, 24.712], [3.905, 3.666, 26.721], [6.936, 5.043, 22.31], [3.386, 0.463, 22.16], [0.404, 7.477, 25.196], [3.698, 5.113, 19.945], [5.583, 6.616, 22.507], [0.52, 2.051, 22.98], [0.405, 8.913, 26.722], [7.404, 6.108, 26.662], [3.389, 9.619, 20.561], [2.154, 4.815, 26.294], [7.403, 2.229, 25.196], [1.45, 9.849, 22.464], [8.867, 3.938, 19.814], [0.404, 2.228, 25.195], [5.654, 3.349, 24.9], [4.259, 4.988, 22.518], [9.193, 1.756, 15.404], [9.507, 4.198, 22.397], [5.657, 0.823, 24.714], [9.154, 4.814, 26.295], [0.402, 0.854, 26.666], [4.588, 2.364, 15.87], [10.145, 2.691, 21.59], [1.346, 0.629, 11.852], [8.892, 1.473, 21.313], [8.543, 4.296, 15.14], [3.186, 1.799, 20.809], [0.254, 8.74, 21.793], [3.245, 0.853, 17.448], [0.302, 9.255, 20.097], [0.76, 5.904, 16.142], [0.4, 5.461, 14.229], [7.108, 10.3, 20.247], [7.512, 6.639, 15.528], [5.889, 4.493, 15.233], [0.242, 2.141, 12.574], [2.106, 10.276, 18.24], [4.25, 2.994, 10.911], [0.511, 1.534, 14.702], [10.077, 7.484, 14.67], [6.554, 9.546, 12.418], [5.591, 6.614, 17.0], [10.072, 3.572, 17.208], [7.055, 3.688, 18.932], [4.216, 1.213, 14.281], [3.344, 4.641, 16.249], [1.566, 4.444, 21.646], [8.31, 3.008, 11.955], [7.559, 2.85, 17.216], [5.299, 4.143, 17.877], [0.302, 7.17, 23.044], [2.269, 0.992, 13.583], [10.458, 7.626, 16.691], [0.685, 2.441, 20.168], [1.659, 1.72, 16.317], [2.903, 2.602, 18.144], [9.55, 6.636, 20.791], [1.312, 4.646, 18.74], [7.382, 7.448, 23.064], [7.084, 2.071, 23.006], [2.112, 6.005, 13.45], [7.307, 7.067, 17.414], [10.028, 7.887, 12.342], [7.185, 5.449, 13.166]]}, "structure_after_r2SCAN": {"cell_angstrom": [10.5, 10.5, 32.0], "elements": "O Si O O O O O O O O O O O Si Si Si O O Si Si O O O O Si Si O Si Si O Si O Si O O O O Si O Si Si O O O Si O O O O O Si O O O O O O O Si O Si O Si O O Si Si Si Si O O O O Hf O O O Hf O O O Hf O O Hf O O Hf Hf O O Hf O O O O Hf O O O O Hf Hf O Hf O Hf Hf O Hf O O O Hf O O Hf O O Hf O O O Hf Hf O Hf O O O O Hf Hf O O Hf O O O O O Hf O O W W O O O W W O O Sn O O O O O Sn Sn O Sn O O Sn Sn O O O O O O O W O O O O O O O O W O O", "tags": "100110001110111100110010000011100110110001111101011010011110000111001100121121222111221122211111122121222221211212221121221121112212211221112221111111111111111111111111111111111111111111", "positions_angstrom": [[6.273, 8.239, 18.471], [8.002, 7.991, 6.163], [7.133, 3.147, 7.534], [8.002, 6.505, 9.585], [1.046, 6.987, 10.436], [8.863, 3.274, 5.626], [6.727, 7.056, 5.777], [1.797, 2.548, 8.613], [7.928, 9.086, 13.782], [6.53, 7.638, 11.962], [8.64, 5.993, 17.724], [3.029, 1.208, 6.699], [0.481, 8.955, 16.505], [7.165, 1.929, 11.502], [6.895, 5.011, 14.815], [0.195, 8.202, 11.017], [7.755, 9.486, 5.502], [6.931, 1.698, 5.278], [3.152, 5.365, 12.654], [4.477, 3.768, 16.39], [6.109, 5.636, 7.91], [7.339, 0.576, 7.638], [10.445, 3.526, 10.379], [2.779, 5.827, 8.515], [5.842, 5.8, 6.322], [6.678, 1.872, 8.405], [9.803, 2.257, 8.082], [6.895, 0.259, 6.079], [4.638, 8.903, 9.604], [3.333, 3.748, 12.802], [8.534, 2.903, 16.341], [10.271, 7.116, 8.294], [10.006, 3.238, 6.764], [10.005, 4.833, 12.613], [4.522, 6.187, 12.899], [5.298, 10.439, 6.081], [5.882, 5.517, 10.669], [5.99, 6.167, 12.217], [10.113, 4.796, 7.21], [2.876, 5.554, 6.915], [8.895, 7.682, 8.953], [7.074, 2.123, 9.896], [5.712, 2.274, 12.138], [0.678, 3.534, 14.9], [9.467, 8.74, 13.674], [7.643, 0.448, 11.84], [8.03, 8.326, 7.748], [2.958, 5.46, 11.012], [1.516, 6.285, 6.33], [-0.086, 10.16, 13.625], [9.824, 3.43, 11.896], [4.183, 9.732, 8.247], [5.192, 9.821, 10.795], [0.881, 2.665, 6.114], [4.234, 6.1, 6.192], [9.526, 8.728, 10.015], [1.284, 9.396, 11.401], [3.352, 7.979, 10.013], [2.544, 6.592, 9.938], [3.01, 3.944, 6.722], [10.464, 6.344, 6.871], [6.355, 4.455, 5.507], [4.367, 0.51, 7.285], [2.802, 1.209, 11.306], [0.369, 1.031, 10.29], [6.395, 6.35, 9.343], [2.219, 2.569, 7.033], [7.271, 3.165, 5.922], [0.336, 2.358, 9.33], [5.742, 7.804, 9.163], [9.401, 7.14, 5.864], [5.075, 1.674, 8.187], [6.587, 5.661, 18.98], [8.697, 9.872, 26.382], [8.376, 8.262, 16.904], [3.391, 7.271, 23.165], [5.197, 8.408, 24.989], [9.663, 5.378, 19.302], [1.697, 0.631, 24.802], [1.698, 3.156, 24.99], [6.948, 0.665, 26.758], [4.961, 9.204, 20.008], [4.267, 0.244, 18.648], [5.081, 10.13, 13.755], [6.946, 7.29, 25.278], [3.446, 5.916, 26.75], [1.382, 7.222, 21.12], [5.297, 3.192, 22.379], [1.698, 9.873, 26.383], [3.448, 8.724, 26.81], [8.695, 0.626, 24.799], [1.718, 8.349, 19.437], [4.939, 9.986, 22.082], [0.293, 7.161, 18.442], [8.69, 9.208, 22.329], [5.072, 7.192, 20.725], [1.242, 3.692, 16.975], [3.448, 0.666, 26.754], [1.698, 8.406, 24.991], [3.23, -0.28, 16.162], [5.198, 5.882, 24.797], [1.909, 5.899, 22.632], [3.447, 2.041, 25.283], [8.697, 3.151, 24.994], [5.197, 4.625, 26.379], [6.944, 3.476, 26.809], [3.446, 7.292, 25.28], [8.388, 5.862, 22.643], [6.946, 8.724, 26.805], [4.511, 6.082, 18.978], [3.83, 1.81, 23.189], [-0.052, 3.473, 26.809], [3.46, 7.769, 18.722], [5.198, 9.874, 26.382], [8.699, 8.403, 24.991], [-0.056, 5.914, 26.759], [7.037, 0.038, 22.139], [5.675, 2.862, 20.504], [8.701, 5.875, 24.798], [2.102, 3.413, 20.226], [1.692, 5.88, 24.8], [3.448, 3.475, 26.808], [6.518, 4.844, 22.402], [2.962, 0.102, 22.321], [-0.053, 7.286, 25.284], [3.362, 4.917, 19.98], [5.139, 6.4, 22.594], [0.038, 1.872, 23.061], [-0.052, 8.722, 26.81], [6.947, 5.917, 26.75], [2.948, 9.473, 20.659], [1.697, 4.624, 26.382], [6.946, 2.038, 25.284], [1.007, 9.574, 22.555], [8.512, 3.845, 19.854], [-0.052, 2.038, 25.283], [5.197, 3.158, 24.988], [3.821, 4.761, 22.591], [8.967, 1.582, 15.473], [9.063, 4.034, 22.432], [5.2, 0.632, 24.801], [8.697, 4.623, 26.382], [-0.055, 0.663, 26.754], [4.272, 2.123, 16.077], [9.708, 2.515, 21.65], [1.266, 0.639, 11.913], [8.446, 1.314, 21.342], [8.144, 4.04, 15.194], [2.755, 1.691, 21.19], [-0.223, 8.509, 21.834], [2.841, 0.727, 17.674], [-0.141, 9.11, 20.175], [0.454, 5.826, 16.227], [0.31, 5.439, 14.285], [6.697, 10.098, 20.326], [7.167, 6.42, 15.571], [5.512, 4.284, 15.252], [0.178, 2.138, 12.598], [1.651, 10.222, 18.466], [4.136, 2.98, 11.11], [0.277, 1.481, 14.756], [9.879, 7.45, 14.701], [6.437, 9.527, 12.454], [5.208, 6.439, 17.033], [9.744, 3.444, 17.244], [6.725, 3.524, 18.967], [3.901, 0.798, 14.655], [3.021, 4.443, 16.343], [1.132, 4.33, 21.74], [8.293, 2.991, 11.946], [7.27, 2.601, 17.311], [4.987, 3.949, 17.934], [-0.108, 6.952, 23.136], [2.098, 0.916, 13.712], [10.047, 7.546, 16.741], [0.309, 2.271, 20.263], [1.412, 1.626, 16.393], [2.514, 2.466, 18.352], [9.16, 6.574, 20.922], [0.933, 4.534, 18.879], [6.927, 7.244, 23.156], [6.647, 1.872, 23.096], [1.988, 6.054, 13.494], [6.915, 6.908, 17.447], [9.926, 7.888, 12.362], [6.905, 5.268, 13.206]]}, "run_times": ["melt and quench of 2 cells with the learned potential PET-MAD, 64 runs (186 atoms): 2,515 to 9,291 s each on 4 vCPUs (AMD EPYC, Intel Xeon).", "r²SCAN relaxation, 127 runs (186 atoms): 167 to 864 s each on 16 vCPUs (AMD EPYC, Intel Xeon).", "HSE06 single point, 4 runs (186 atoms): 613 to 890 s each on 16 vCPUs (AMD EPYC)."]}